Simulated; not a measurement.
{"formula": "RbPaOS2", "space_group": "P2_1/m", "property": "spin–orbit splittings at the band edges", "method": {"name": "r²SCAN with spin–orbit coupling", "program": "dft", "known_error": "In our tests on 11 semiconductors with no atom heavier than tellurium, r²SCAN's split-off energies were typically 5% under the measured ones (in Carrier and Wei, arXiv:cond-mat/0403409), while its gaps are usually too narrow, and its spin splittings have had only one test against measurement (Sakano et al., arXiv:1205.3005)."}, "notes": ["The bands, and so the gap, were made self-consistent with spin–orbit coupling, with no atom moved.", "The crystal has an inversion, which with time reversal keeps every level twofold, so no band's spins are split.", "Coordinates of k are in the reciprocal axes of the conventional cell.", "The remaining notes are on the crystal's structure and ground state.", "Few compounds of Pa have been made, so a missing competing phase is likelier than usual.", "The gap in r²SCAN+rVV10 is typically 20 to 30% too narrow, by our tests.", "With spin–orbit coupling a gap in r²SCAN+rVV10 is usually too narrow, so it needn't be nearer the real one than the gap without."], "structure": {"cell": {"a": 7.701, "b": 4.134, "c": 8.853, "beta": 105.75}, "sites": [["Rb", "2e", 0.1973, 0.25, 0.3101], ["Pa", "2e", 0.3085, 0.25, 0.8208], ["O", "2e", 0.0572, 0.25, 0.7656], ["S", "2e", 0.6592, 0.25, 0.3639], ["S", "2e", 0.6762, 0.25, 0.9615]], "relaxed_in": "r²SCAN+rVV10", "starting_structure": "a calculated one from the Alexandria database"}, "values": {"r²SCAN_gap_without_the_coupling_eV": 2.52, "r²SCAN_gap_with_the_coupling_eV": 2.35, "valence_top_at": "zone-boundary point k = (0.5, 0, 0)", "conduction_bottom_at": "near k = (0.15, 0.4, 0.1)", "valence_spin_splitting_meV": 0, "valence_spin_splitting_coefficient_α_eV_Å": 0, "conduction_spin_splitting_meV": 0, "conduction_spin_splitting_coefficient_α_eV_Å": 0}, "ground_state": {"method": "r²SCAN+rVV10", "program": "dft", "energy_above_hull_meV_per_atom": 56, "magnetic_order": "none"}, "notes_on_the_results": {"notes": ["Without the coupling, neither edge is a threefold level that lies clear of the other bands, so no split-off energy is given."]}, "run_times": {"this_property": ["r²SCAN single point, 2 runs (10 atoms): 7 s (36 k-points) and 10 s (144 k-points) on 4 vCPUs (AMD EPYC).", "r²SCAN single point with band energies (10 atoms, 36 k-points, bands at 98 k-points): 12 s on 16 vCPUs (Intel Xeon).", "r²SCAN single point with band energies, 2 runs (10 atoms, 36 k-points): 8 s (bands at 32 k-points) and 13 s (bands at 22 k-points) on 4 vCPUs.", "r²SCAN+SOC single point with band energies (10 atoms, 36 k-points, with a search for the band edges over many further k-points): 6 s on 16 vCPUs (AMD EPYC).", "Together these used 7.3 vCPU-minutes."]}}